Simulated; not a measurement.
{"formula": "Rb2NaTiOF5", "space_group": "I4mm", "property": "Bader charges", "method": {"name": "r²SCAN, with Bader's analysis of the density", "program": "our DFT code", "known_error": "In our tests on over 100 crystals, our DFT code's and VASP's mean charges of an element differed by 0.01 e in the median, and by about 0.3 e at most, in perchlorates, where our DFT code's match a calculation with all the electrons."}, "notes": ["Sites are numbered by element in the order of the structure's list, and are given only where an element's atoms differ by 0.05 e or more.", "A Bader charge is not an oxidation state: in a salt it's usually smaller, and in an alloy it also counts how the atoms share the space.", "Our own script averages the atoms' charges, and gives any maximum of the density on a bond between two like atoms of a non-metal or metalloid to those atoms.", "The remaining notes are on the crystal's structure and ground state.", "In a wide-gap oxide of Ti, V, Nb, Ta, Mo or W, the gap in r²SCAN is typically 0 to 15% below the measured edge of absorption, by our tests."], "structure": {"cell": {"a": 5.98, "c": 8.484}, "sites": [["Rb", "4b", 0, 0.5, 0], ["Na", "2a", 0, 0, 0.247], ["Ti", "2a", 0, 0, 0.7659], ["O", "2a", 0, 0, 0.9657], ["F", "2a", 0, 0, 0.5166], ["F", "8c", 0.2284, 0.2284, 0.7417]], "relaxed_in": "r²SCAN", "starting_structure": "a calculated one from the Open Quantum Materials Database"}, "values": {"mean_charges_e": {"Rb": 0.9, "Na": 0.9, "Ti": 2.39, "O": -1.1, "F": -0.8}, "charges_of_unlike_sites_e": {"F1": -0.84, "F2": -0.79}, "mean_basin_volumes_Å3": {"Rb": 23.4, "Na": 8.0, "Ti": 6.8, "O": 16.1, "F": 14.8}}, "ground_state": {"method": "r²SCAN", "program": "our DFT code", "energy_above_hull_meV_per_atom": 0, "magnetic_order": "none"}, "run_times": {"this_property": ["Our DFT code, r²SCAN single point with Bader charges (10 atoms, 245 k-points): 13 s on 4 vCPUs (Intel Xeon)."]}}